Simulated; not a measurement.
{"formula": "MnV2SbO8", "space_group": "Cmmm", "property": "orbital make-up of the electronic states", "method": {"name": "r²SCAN+U (U = 1.7 eV on Mn and 1 eV on V), with Löwdin's projections of the states", "program": "our DFT code", "known_error": "In our tests on eleven compounds of Cr to Ni, VASP's U, which acts on other orbitals than our DFT code's, gave the d states 1 to 9 points more of the valence edge, in one made the lowest empty state another band's, and moved the d states' centre up by up to 0.4 eV and the anion's p down by up to 0.6 in the five where those were compared, while another choice of orbitals often changes a share by 10 to 60% of itself."}, "notes": ["Our DFT code projects the states on free atoms' orbitals, made orthogonal by Löwdin's method, and our own script averages over energy, so counts and shares are approximate.", "A shell's centre is the mean energy of the middle 80% of its filled states, over all its element's atoms, and its marks are the means around their 10% and 90% points. Its count includes its share of the bonds, so a formally empty shell has one too.", "What a shell has below the lowest energy that is counted, as in the 2s bands of N, O and F, is left out, so its count can be short.", "Energies are from the valence-band top, and states are counted down to −12 eV, or −17 for Sb 5s. A shell may have gaps between its marks, so its centre is a mean and needn't be a level. Weight in a distant band can pull a mark far out, and the centre too.", "The U lowers the filled states of the shell that it acts on and raises the empty ones, so these figures depend on its size.", "The shares of the highest filled and the lowest empty state are means over any states that are degenerate with them. Those within 0.3 eV can differ, since a flatter band nearby can outweigh that state.", "The rest of the states lies in shells that aren't named, such as most elements' outer s, or in no orbital, as between the atoms. Most metals' empty p shells aren't projected on, so their neighbours' counts and shares take in part of that weight.", "These states are calculated without spin–orbit coupling, which would split Sb 5p.", "The remaining notes are on the crystal's structure and ground state.", "In our tests on oxides, the gap in r²SCAN with a U missed measured ones by 0.5 eV on average, and was about as often too wide as too narrow.", "r²SCAN+U can choose the wrong magnetic order, or give one to a crystal that really has none."], "caution": "The crystal's structure or ground state is in some doubt; see the notes after the results.", "values": {"filled_shells": {"Mn 3d": {"electrons_per_atom": 4.9, "centre_eV": -4.25, "lower_mark_eV": -6.3, "upper_mark_eV": -1.5}, "V 3d": {"electrons_per_atom": 2.9, "centre_eV": -3.51, "lower_mark_eV": -6.5, "upper_mark_eV": -0.6}, "Sb 5s": {"electrons_per_atom": 0.6, "centre_eV": -9.48, "lower_mark_eV": -9.8, "upper_mark_eV": -6.7}, "Sb 5p": {"electrons_per_atom": 1.0, "centre_eV": -6.29, "lower_mark_eV": -7.3, "upper_mark_eV": -3.7}, "O 2p": {"electrons_per_atom": 5.0, "centre_eV": -4.0, "lower_mark_eV": -6.7, "upper_mark_eV": -1.9}}, "shares_within_0.3_eV_of_the_valence_band_top_percent": {"O 2p": 45, "Mn 3d": 33, "V 3d": 17, "the rest": 4}, "shares_within_0.3_eV_of_the_conduction_band_bottom_percent": {"V 3d": 43, "Mn 3d": 27, "O 2p": 23, "Sb 5s": 1, "the rest": 6}, "shares_of_the_highest_filled_state_percent": {"O 2p": 52, "Mn 3d": 41, "V 3d": 2, "the rest": 4}, "shares_of_the_lowest_empty_state_percent": {"Mn 3d": 50, "O 2p": 20, "V 3d": 18, "Sb 5s": 2, "the rest": 11}, "other_spins_edge_below_the_valence_band_top_eV": 1.07, "other_spins_edge_above_the_conduction_band_bottom_eV": 1.31, "top_and_bottom_have_opposite_spins": false}, "structure": {"cell": {"a": 6.335, "b": 6.369, "c": 6.142}, "sites": [["Mn", "2a", 0, 0, 0], ["V", "4l", 0, 0.5, 0.2427], ["Sb", "2d", 0, 0, 0.5], ["O", "4g", 0.3055, 0, 0], ["O", "4h", 0.3073, 0, 0.5], ["O", "8n", 0, 0.205, 0.2558]], "relaxed_in": "r²SCAN+U (U = 1.7 eV on Mn and 1 eV on V)", "starting_structure": "a calculated one from the Alexandria database"}, "ground_state": {"method": "r²SCAN+U", "program": "our DFT code", "energy_above_hull_meV_per_atom": 22, "magnetic_order": "ferromagnetic"}, "notes_on_the_results": {"notes": ["The remaining notes are on the crystal's structure and ground state.", "The gap depends on the magnetic order: on the k-points of the final runs in r²SCAN+U, an order with opposed spins at +6.7 meV per Mn or V atom has a gap about 0.5 eV wider than the given order's.", "The electrons with a U may settle in several states, and this is the lowest that a search found in this cell."]}, "run_times": {"this_property": ["Our DFT code, r²SCAN+U single point with density of states (12 atoms, 245 k-points, 1,521-point k-mesh for the density of states, spin-polarised): 34 s on 16 vCPUs (AMD EPYC)."]}}